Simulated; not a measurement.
{"formula": "LaAuIn2", "space_group": "I4/mmm", "property": "relaxed structure and formation energy", "method": {"name": "r²SCAN", "program": "dft", "known_error": "On alloys and other crystals with few anions or none in our tests, it missed measured formation enthalpies by 0.05 eV per atom and volumes by 1.5% on average. Its competing phases and elements may have used any of our builds. Put on one zero, their energies agreed within 0.13 meV per atom in nine of ten, but about one magnetic run in fifty ended in another state."}, "notes": ["A learned potential took the relaxation's first steps, and DFT finished it. No distortion of lower symmetry was looked for, except any that an order of spins or orbitals brings, so the crystal may be unstable against one.", "The values with spin–orbit coupling rest on a further run, with no atom moved. All the others leave it out.", "The hull is built from a list of measured and predicted phases of these elements, in the same method. Most of those were relaxed by a learned potential and then loosely by DFT, which in a few left the potential's cell as it was.", "In our tests the cohesive energies of 22 transition metals missed by 0.4 eV per atom on average, and a compound carries its elements' errors in proportion.", "The states at the Fermi level are averaged over about 0.1 eV.", "A label such as In1 counts that element's sites, in the structure's order.", "The formation energy is relative to double hcp La, fcc Au and tetragonal In."], "values": {"formation_energy_eV_per_atom": -0.662, "energy_above_hull_meV_per_atom": 59, "cohesive_energy_eV_per_atom": 3.7, "band_gap_eV": 0.0, "states_at_fermi_level_per_eV_per_atom": 0.48, "unenhanced_sommerfeld_coefficient_mJ_per_K2_per_mol_of_atoms": 1.13, "density_g_per_cm3": 9.18, "volume_Å3_per_atom": 25.57, "magnetic_order": "none", "formation_energy_with_spin_orbit_eV_per_atom": -0.663, "band_gap_with_spin_orbit_eV": 0.0, "states_at_fermi_level_with_spin_orbit_per_eV_per_atom": 0.47, "dimensions_of_bonding": 3, "is_polar": false, "nearest_neighbours_Å": {"Au–In": 3.05, "La–Au": 3.11, "La–In": 3.39}, "neighbours": {"La": "4 Au at 3.11 Å and 8 In (4 at 3.39 and 4 at 3.47 Å)", "Au": "4 In at 3.05 Å, 4 La at 3.11 Å and 4 Au at 3.47 Å [distorted cuboctahedron]", "In1": "4 La at 3.39 Å and 8 In (4 at 3.45 and 4 at 3.47 Å) [cuboctahedron]", "In2": "4 Au at 3.05 Å, 4 In at 3.45 Å and 4 La at 3.47 Å"}, "lowest_mixture_of_other_formulas": [{"formula": "La3Au4In7", "space_group": "C2/m", "share_of_atoms": 0.583, "formation_energy_eV_per_atom": -0.693, "structure_is_from": "Alexandria"}, {"formula": "LaAuIn", "space_group": "P-62m", "share_of_atoms": 0.25, "formation_energy_eV_per_atom": -0.866, "structure_is_from": "the Materials Project"}, {"formula": "LaIn3", "space_group": "P6_3/mmc", "share_of_atoms": 0.167, "formation_energy_eV_per_atom": -0.598, "structure_is_by_analogy": true}], "energy_above_that_mixture_meV_per_atom": 59}, "structure": {"cell": {"a": 4.901, "c": 17.028}, "sites": [["La", "4e", 0, 0, 0.1376], ["Au", "4d", 0, 0.5, 0.25], ["In", "4c", 0, 0.5, 0], ["In", "4e", 0, 0, 0.3571]], "relaxed_in": "r²SCAN", "before_relaxation": {"source": "a calculated one from the Alexandria database", "space_group": "I4/mmm", "cell": {"a": 4.931, "c": 17.027}, "sites": [["La", "4e", 0, 0, 0.1378], ["Au", "4d", 0, 0.5, 0.25], ["In", "4c", 0, 0.5, 0], ["In", "4e", 0, 0, 0.3591]]}}, "notes_on_the_results": {"notes": ["Another structure of this formula, one from Alexandria in space group Cmcm, lies 39 meV per atom below the crystal. That structure has a formation energy of −0.701 eV per atom and 24.6 Å³ per atom, and is listed with 8 atoms in its primitive cell. On its own mesh of k-points, that structure's gap is zero in r²SCAN.", "No lower state came from starting with parallel or opposed spins."]}, "run_times": {"relaxation_and_ground_state": ["The learned potential PET-MAD, first guess at the structure, which DFT may not use (8 atoms): 10 s on 4 vCPUs (AMD EPYC).", "r²SCAN single point, 11 runs: from 8 s (8 atoms, 147 k-points, light settings) to 30 s (16 atoms, 100 k-points, spin-polarised, light settings) on 4 vCPUs (AMD EPYC), summing to 2.7 min.", "r²SCAN single point, 2 runs (16 atoms, 100 k-points, spin-polarised, light settings): 13 to 18 s each on 16 vCPUs (AMD EPYC).", "r²SCAN relaxation (8 atoms, 243 k-points, 5 steps): 17 s on 4 vCPUs (AMD EPYC).", "r²SCAN single point with band energies (8 atoms, 243 k-points, bands at 127 k-points): 8 s on 16 vCPUs (AMD EPYC).", "r²SCAN single point with density of states (8 atoms, 147 k-points, 1,176-point k-mesh for the density of states): 21 s on 4 vCPUs (AMD EPYC).", "r²SCAN+SOC single point with density of states (8 atoms, 147 k-points, 1,176-point k-mesh for the density of states): 22 s on 16 vCPUs (AMD EPYC).", "Together these used 30 vCPU-minutes."]}}